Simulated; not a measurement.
{"formula": "Cu2(PO4)F", "space_group": "C2/c", "property": "shifts of the vibrations at Γ with pressure", "method": {"name": "harmonic modes at Γ, from force constants by displacements in r²SCAN, in cells with 2% less and more volume, with the shape and atoms relaxed, in the same magnetic order", "program": "The DFT code, with our own scripts for the modes and their slopes", "known_error": "We haven't tested a magnet's slopes against measurement, but in 14 insulators without moments, half of 62 measured slopes, all under 10 cm⁻¹ per GPa, were met within 0.4."}, "notes": ["A Grüneisen parameter is −d ln ν/d ln V, and a slope is that times the frequency over the bulk modulus, both at zero pressure and 0 K.", "Under 50 cm⁻¹ neither a Grüneisen parameter nor a slope counts as a value, since a small error in the forces can change them much.", "In our tests, two codes' Grüneisen parameters differed by up to 0.15 for lines above 170 cm⁻¹, and mostly by up to 0.4 for those from 90 to 150, and none under 90 was compared. For a line near 90 cm⁻¹ that pressure softens fast, they were −5.9 and −4.4.", "Polar modes are taken at their transverse frequencies.", "The magnetic order lowers the symmetry, and so splits some lines. Their means are given.", "The cell's angles change too, so the axes' changes needn't add up to the volume's.", "The remaining notes are on the crystal's structure and ground state.", "r²SCAN can choose the wrong magnetic order, or give one to a crystal that really has none."], "caution": "Some of these results are doubtful; see the notes after them.", "values": {"highest_mode_slope_cm-1_per_GPa": 5.1, "highest_mode_gruneisen_parameter": 0.58, "least_gruneisen_parameter_of_modes_from_50_cm-1": null, "modes": [{"frequency_cm-1": 41, "symmetry": "Bu", "allowed_in": "infrared", "gruneisen_parameter": null, "slope_cm-1_per_GPa": null, "kinetic_energy_and_motion": "Cu 87%"}, {"frequency_cm-1": 71, "symmetry": "Au", "allowed_in": "infrared", "gruneisen_parameter": null, "slope_cm-1_per_GPa": null, "kinetic_energy_and_motion": "Cu 84%"}, {"frequency_cm-1": 85, "symmetry": "Bg", "allowed_in": "Raman", "gruneisen_parameter": 2.3, "slope_cm-1_per_GPa": 1.5, "kinetic_energy_and_motion": "Cu 80%"}, {"frequency_cm-1": 88, "symmetry": "Bu", "allowed_in": "infrared", "gruneisen_parameter": 0.3, "slope_cm-1_per_GPa": 0.2, "kinetic_energy_and_motion": "Cu 84%"}, {"frequency_cm-1": 90, "symmetry": "Ag", "allowed_in": "Raman", "gruneisen_parameter": 1.7, "slope_cm-1_per_GPa": 1.1, "kinetic_energy_and_motion": "Cu 95%"}, {"frequency_cm-1": 96, "symmetry": "Au", "allowed_in": "infrared", "gruneisen_parameter": 0.1, "slope_cm-1_per_GPa": 0.1, "kinetic_energy_and_motion": "Cu 86%"}, {"frequency_cm-1": 98, "symmetry": "Bg", "allowed_in": "Raman", "gruneisen_parameter": 2.8, "slope_cm-1_per_GPa": 2.1, "kinetic_energy_and_motion": "Cu 87%"}, {"frequency_cm-1": 107, "symmetry": "Ag", "allowed_in": "Raman", "gruneisen_parameter": 2.3, "slope_cm-1_per_GPa": 1.9, "kinetic_energy_and_motion": "Cu 58%, O 23%"}, {"frequency_cm-1": 111, "symmetry": "Bu", "allowed_in": "infrared", "gruneisen_parameter": -0.3, "slope_cm-1_per_GPa": -0.3, "kinetic_energy_and_motion": "Cu 38%, F 36%, O 17%"}, {"frequency_cm-1": 114, "symmetry": "Ag", "allowed_in": "Raman", "gruneisen_parameter": 1.4, "slope_cm-1_per_GPa": 1.3, "kinetic_energy_and_motion": "Cu 74%, O 20%"}, {"frequency_cm-1": 118, "symmetry": "Bg", "allowed_in": "Raman", "gruneisen_parameter": 0.2, "slope_cm-1_per_GPa": 0.2, "kinetic_energy_and_motion": "O 35%, F 32%, Cu 23%"}, {"frequency_cm-1": 123, "symmetry": "Bu", "allowed_in": "infrared", "gruneisen_parameter": -1.2, "slope_cm-1_per_GPa": -1.1, "kinetic_energy_and_motion": "O 37%, F 35%, Cu 26%"}, {"frequency_cm-1": 130, "symmetry": "Bg", "allowed_in": "Raman", "gruneisen_parameter": 0.3, "slope_cm-1_per_GPa": 0.3, "kinetic_energy_and_motion": "Cu 58%, O 37%"}, {"frequency_cm-1": 137, "symmetry": "Au", "allowed_in": "infrared", "gruneisen_parameter": 0.8, "slope_cm-1_per_GPa": 0.8, "kinetic_energy_and_motion": "F 38%, O 29%, Cu 28%"}, {"frequency_cm-1": 140, "symmetry": "Ag", "allowed_in": "Raman", "gruneisen_parameter": 2.2, "slope_cm-1_per_GPa": 2.4, "kinetic_energy_and_motion": "Cu 54%, O 25%"}, {"frequency_cm-1": 149, "symmetry": "Au", "allowed_in": "infrared", "gruneisen_parameter": 2.0, "slope_cm-1_per_GPa": 2.3, "kinetic_energy_and_motion": "Cu 54%, O 31%"}, {"frequency_cm-1": 158, "symmetry": "Bg", "allowed_in": "Raman", "gruneisen_parameter": 0.7, "slope_cm-1_per_GPa": 0.9, "kinetic_energy_and_motion": "Cu 43%, F 29%, O 20%"}, {"frequency_cm-1": 161, "symmetry": "Bu", "allowed_in": "infrared", "gruneisen_parameter": 0.3, "slope_cm-1_per_GPa": 0.3, "kinetic_energy_and_motion": "F 45%, O 36%, Cu 17%"}, {"frequency_cm-1": 165, "symmetry": "Bg", "allowed_in": "Raman", "gruneisen_parameter": 0.8, "slope_cm-1_per_GPa": 0.9, "kinetic_energy_and_motion": "Cu 50%, O 36%"}, {"frequency_cm-1": 170, "symmetry": "Au", "allowed_in": "infrared", "gruneisen_parameter": 0.58, "slope_cm-1_per_GPa": 0.8, "kinetic_energy_and_motion": "O 45%, Cu 34%"}, {"frequency_cm-1": 173, "symmetry": "Ag", "allowed_in": "Raman", "gruneisen_parameter": 0.68, "slope_cm-1_per_GPa": 0.9, "kinetic_energy_and_motion": "Cu 40%, O 38%, F 15%"}, {"frequency_cm-1": 175, "symmetry": "Ag", "allowed_in": "Raman", "gruneisen_parameter": 0.79, "slope_cm-1_per_GPa": 1.1, "kinetic_energy_and_motion": "F 64%, Cu 19%"}, {"frequency_cm-1": 185, "symmetry": "Bu", "allowed_in": "infrared", "gruneisen_parameter": -0.33, "slope_cm-1_per_GPa": -0.5, "kinetic_energy_and_motion": "O 71%"}, {"frequency_cm-1": 186, "symmetry": "Au", "allowed_in": "infrared", "gruneisen_parameter": 0.59, "slope_cm-1_per_GPa": 0.8, "kinetic_energy_and_motion": "F 34%, O 33%, Cu 27%"}, {"frequency_cm-1": 188, "symmetry": "Ag", "allowed_in": "Raman", "gruneisen_parameter": 0.28, "slope_cm-1_per_GPa": 0.4, "kinetic_energy_and_motion": "Cu 53%, O 32%"}, {"frequency_cm-1": 195, "symmetry": "Bg", "allowed_in": "Raman", "gruneisen_parameter": 0.57, "slope_cm-1_per_GPa": 0.8, "kinetic_energy_and_motion": "Cu 39%, O 29%, F 24%"}, {"frequency_cm-1": 200, "symmetry": "Bu", "allowed_in": "infrared", "gruneisen_parameter": 0.72, "slope_cm-1_per_GPa": 1.1, "kinetic_energy_and_motion": "O 63%, Cu 21%"}, {"frequency_cm-1": 203, "symmetry": "Au", "allowed_in": "infrared", "gruneisen_parameter": 0.39, "slope_cm-1_per_GPa": 0.6, "kinetic_energy_and_motion": "O 43%, F 36%, Cu 19%"}, {"frequency_cm-1": 207, "symmetry": "Bg", "allowed_in": "Raman", "gruneisen_parameter": 0.6, "slope_cm-1_per_GPa": 0.9, "kinetic_energy_and_motion": "Cu 43%, O 31%, F 23%"}, {"frequency_cm-1": 216, "symmetry": "Ag", "allowed_in": "Raman", "gruneisen_parameter": 0.19, "slope_cm-1_per_GPa": 0.3, "kinetic_energy_and_motion": "Cu 43%, O 27%, F 24%"}, {"frequency_cm-1": 226, "symmetry": "Au", "allowed_in": "infrared", "gruneisen_parameter": 0.34, "slope_cm-1_per_GPa": 0.6, "kinetic_energy_and_motion": "O 57%, Cu 22%"}, {"frequency_cm-1": 230, "symmetry": "Ag", "allowed_in": "Raman", "gruneisen_parameter": -0.04, "slope_cm-1_per_GPa": -0.1, "kinetic_energy_and_motion": "O 70%, Cu 17%; turns PO₄ groups"}, {"frequency_cm-1": 234, "symmetry": "Au", "allowed_in": "infrared", "gruneisen_parameter": 0.38, "slope_cm-1_per_GPa": 0.7, "kinetic_energy_and_motion": "Cu 53%, O 29%"}, {"frequency_cm-1": 235, "symmetry": "Bg", "allowed_in": "Raman", "gruneisen_parameter": 0.91, "slope_cm-1_per_GPa": 1.7, "kinetic_energy_and_motion": "F 59%, O 23%"}, {"frequency_cm-1": 247, "symmetry": "Ag", "allowed_in": "Raman", "gruneisen_parameter": 0.88, "slope_cm-1_per_GPa": 1.7, "kinetic_energy_and_motion": "O 51%, F 24%, Cu 17%"}, {"frequency_cm-1": 249, "symmetry": "Bu", "allowed_in": "infrared", "gruneisen_parameter": 0.51, "slope_cm-1_per_GPa": 1.0, "kinetic_energy_and_motion": "Cu 49%, O 40%"}, {"frequency_cm-1": 254, "symmetry": "Bg", "allowed_in": "Raman", "gruneisen_parameter": 0.3, "slope_cm-1_per_GPa": 0.6, "kinetic_energy_and_motion": "O 70%, Cu 23%"}, {"frequency_cm-1": 261, "symmetry": "Au", "allowed_in": "infrared", "gruneisen_parameter": 1.32, "slope_cm-1_per_GPa": 2.6, "kinetic_energy_and_motion": "O 40%, F 30%, Cu 22%"}, {"frequency_cm-1": 261, "symmetry": "Bg", "allowed_in": "Raman", "gruneisen_parameter": 1.54, "slope_cm-1_per_GPa": 3.1, "kinetic_energy_and_motion": "O 42%, Cu 33%"}, {"frequency_cm-1": 263, "symmetry": "Ag", "allowed_in": "Raman", "gruneisen_parameter": 1.2, "slope_cm-1_per_GPa": 2.4, "kinetic_energy_and_motion": "O 35%, Cu 33%, F 26%"}, {"frequency_cm-1": 269, "symmetry": "Bu", "allowed_in": "infrared", "gruneisen_parameter": 1.33, "slope_cm-1_per_GPa": 2.8, "kinetic_energy_and_motion": "Cu 52%, O 24%, F 18%"}, {"frequency_cm-1": 277, "symmetry": "Bu", "allowed_in": "infrared", "gruneisen_parameter": 1.48, "slope_cm-1_per_GPa": 3.1, "kinetic_energy_and_motion": "O 41%, F 29%, Cu 21%"}, {"frequency_cm-1": 279, "symmetry": "Ag", "allowed_in": "Raman", "gruneisen_parameter": 1.32, "slope_cm-1_per_GPa": 2.8, "kinetic_energy_and_motion": "O 60%, Cu 20%"}, {"frequency_cm-1": 286, "symmetry": "Bg", "allowed_in": "Raman", "gruneisen_parameter": 1.33, "slope_cm-1_per_GPa": 2.9, "kinetic_energy_and_motion": "O 51%, Cu 38%"}, {"frequency_cm-1": 296, "symmetry": "Au", "allowed_in": "infrared", "gruneisen_parameter": 1.03, "slope_cm-1_per_GPa": 2.3, "kinetic_energy_and_motion": "Cu 45%, O 30%"}, {"frequency_cm-1": 311, "symmetry": "Bg", "allowed_in": "Raman", "gruneisen_parameter": 1.51, "slope_cm-1_per_GPa": 3.6, "kinetic_energy_and_motion": "O 54%, P 21%, Cu 18%"}, {"frequency_cm-1": 315, "symmetry": "Au", "allowed_in": "infrared", "gruneisen_parameter": 1.43, "slope_cm-1_per_GPa": 3.5, "kinetic_energy_and_motion": "O 71%, Cu 18%"}, {"frequency_cm-1": 322, "symmetry": "Bu", "allowed_in": "infrared", "gruneisen_parameter": 1.19, "slope_cm-1_per_GPa": 2.9, "kinetic_energy_and_motion": "O 65%, Cu 24%"}, {"frequency_cm-1": 347, "symmetry": "Ag", "allowed_in": "Raman", "gruneisen_parameter": 1.47, "slope_cm-1_per_GPa": 3.9, "kinetic_energy_and_motion": "O 62%, Cu 22%; stretches Cu–O"}, {"frequency_cm-1": 397, "symmetry": "Au", "allowed_in": "infrared", "gruneisen_parameter": 1.33, "slope_cm-1_per_GPa": 4.1, "kinetic_energy_and_motion": "O 58%, Cu 29%; stretches Cu–O"}, {"frequency_cm-1": 400, "symmetry": "Bu", "allowed_in": "infrared", "gruneisen_parameter": 1.48, "slope_cm-1_per_GPa": 4.6, "kinetic_energy_and_motion": "O 53%, Cu 32%; stretches Cu–O"}, {"frequency_cm-1": 401, "symmetry": "Au", "allowed_in": "infrared", "gruneisen_parameter": 0.53, "slope_cm-1_per_GPa": 1.6, "kinetic_energy_and_motion": "O 84%; bends PO₄ groups"}, {"frequency_cm-1": 402, "symmetry": "Bg", "allowed_in": "Raman", "gruneisen_parameter": 1.07, "slope_cm-1_per_GPa": 3.3, "kinetic_energy_and_motion": "O 79%; stretches Cu–O"}, {"frequency_cm-1": 408, "symmetry": "Ag", "allowed_in": "Raman", "gruneisen_parameter": 1.44, "slope_cm-1_per_GPa": 4.5, "kinetic_energy_and_motion": "O 61%, Cu 29%; stretches Cu–O"}, {"frequency_cm-1": 411, "symmetry": "Bu", "allowed_in": "infrared", "gruneisen_parameter": 0.91, "slope_cm-1_per_GPa": 2.9, "kinetic_energy_and_motion": "O 75%; bends PO₄ groups"}, {"frequency_cm-1": 420, "symmetry": "Bg", "allowed_in": "Raman", "gruneisen_parameter": 0.88, "slope_cm-1_per_GPa": 2.8, "kinetic_energy_and_motion": "O 71%, Cu 18%; stretches Cu–O"}, {"frequency_cm-1": 422, "symmetry": "Ag", "allowed_in": "Raman", "gruneisen_parameter": 0.4, "slope_cm-1_per_GPa": 1.3, "kinetic_energy_and_motion": "O 85%; bends PO₄ groups"}, {"frequency_cm-1": 451, "symmetry": "Bu", "allowed_in": "infrared", "gruneisen_parameter": 1.58, "slope_cm-1_per_GPa": 5.5, "kinetic_energy_and_motion": "F 68%, O 22%; stretches Cu–F"}, {"frequency_cm-1": 456, "symmetry": "Bg", "allowed_in": "Raman", "gruneisen_parameter": 1.7, "slope_cm-1_per_GPa": 5.9, "kinetic_energy_and_motion": "F 78%; stretches Cu–F"}, {"frequency_cm-1": 460, "symmetry": "Ag", "allowed_in": "Raman", "gruneisen_parameter": 1.81, "slope_cm-1_per_GPa": 6.4, "kinetic_energy_and_motion": "F 86%; stretches Cu–F"}, {"frequency_cm-1": 461, "symmetry": "Au", "allowed_in": "infrared", "gruneisen_parameter": 1.5, "slope_cm-1_per_GPa": 5.3, "kinetic_energy_and_motion": "F 72%; stretches Cu–F"}, {"frequency_cm-1": 479, "symmetry": "Ag", "allowed_in": "Raman", "gruneisen_parameter": 1.22, "slope_cm-1_per_GPa": 4.5, "kinetic_energy_and_motion": "O 90%; bends PO₄ groups"}, {"frequency_cm-1": 480, "symmetry": "Au", "allowed_in": "infrared", "gruneisen_parameter": 1.0, "slope_cm-1_per_GPa": 3.7, "kinetic_energy_and_motion": "O 91%; bends PO₄ groups"}, {"frequency_cm-1": 489, "symmetry": "Bg", "allowed_in": "Raman", "gruneisen_parameter": 0.93, "slope_cm-1_per_GPa": 3.5, "kinetic_energy_and_motion": "O 85%; bends PO₄ groups"}, {"frequency_cm-1": 505, "symmetry": "Bu", "allowed_in": "infrared", "gruneisen_parameter": 0.92, "slope_cm-1_per_GPa": 3.6, "kinetic_energy_and_motion": "O 85%; bends PO₄ groups"}, {"frequency_cm-1": 540, "symmetry": "Bu", "allowed_in": "infrared", "gruneisen_parameter": 0.44, "slope_cm-1_per_GPa": 1.8, "kinetic_energy_and_motion": "O 70%, P 27%; bends PO₄ groups"}, {"frequency_cm-1": 545, "symmetry": "Bg", "allowed_in": "Raman", "gruneisen_parameter": 0.52, "slope_cm-1_per_GPa": 2.2, "kinetic_energy_and_motion": "O 67%, P 31%; bends PO₄ groups"}, {"frequency_cm-1": 560, "symmetry": "Ag", "allowed_in": "Raman", "gruneisen_parameter": 0.45, "slope_cm-1_per_GPa": 1.9, "kinetic_energy_and_motion": "O 69%, P 27%; bends PO₄ groups"}, {"frequency_cm-1": 563, "symmetry": "Au", "allowed_in": "infrared", "gruneisen_parameter": 0.53, "slope_cm-1_per_GPa": 2.3, "kinetic_energy_and_motion": "O 70%, P 23%; bends PO₄ groups"}, {"frequency_cm-1": 573, "symmetry": "Ag", "allowed_in": "Raman", "gruneisen_parameter": 0.54, "slope_cm-1_per_GPa": 2.4, "kinetic_energy_and_motion": "O 71%, P 25%; bends PO₄ groups"}, {"frequency_cm-1": 575, "symmetry": "Au", "allowed_in": "infrared", "gruneisen_parameter": 0.55, "slope_cm-1_per_GPa": 2.5, "kinetic_energy_and_motion": "O 77%, P 20%; bends PO₄ groups"}, {"frequency_cm-1": 580, "symmetry": "Bg", "allowed_in": "Raman", "gruneisen_parameter": 0.46, "slope_cm-1_per_GPa": 2.1, "kinetic_energy_and_motion": "O 76%, P 21%; bends PO₄ groups"}, {"frequency_cm-1": 591, "symmetry": "Bu", "allowed_in": "infrared", "gruneisen_parameter": 0.54, "slope_cm-1_per_GPa": 2.5, "kinetic_energy_and_motion": "O 82%, P 17%; bends PO₄ groups"}, {"frequency_cm-1": 608, "symmetry": "Bu", "allowed_in": "infrared", "gruneisen_parameter": 0.52, "slope_cm-1_per_GPa": 2.5, "kinetic_energy_and_motion": "O 71%, P 25%; bends PO₄ groups"}, {"frequency_cm-1": 627, "symmetry": "Ag", "allowed_in": "Raman", "gruneisen_parameter": 0.5, "slope_cm-1_per_GPa": 2.4, "kinetic_energy_and_motion": "O 76%, P 23%; bends PO₄ groups"}, {"frequency_cm-1": 639, "symmetry": "Au", "allowed_in": "infrared", "gruneisen_parameter": 0.59, "slope_cm-1_per_GPa": 2.9, "kinetic_energy_and_motion": "O 75%, P 21%; bends PO₄ groups"}, {"frequency_cm-1": 644, "symmetry": "Bg", "allowed_in": "Raman", "gruneisen_parameter": 0.62, "slope_cm-1_per_GPa": 3.1, "kinetic_energy_and_motion": "O 79%, P 17%; bends PO₄ groups"}, {"frequency_cm-1": 947, "symmetry": "Ag", "allowed_in": "Raman", "gruneisen_parameter": 0.81, "slope_cm-1_per_GPa": 5.9, "kinetic_energy_and_motion": "O 81%, P 19%; stretches P–O"}, {"frequency_cm-1": 949, "symmetry": "Au", "allowed_in": "infrared", "gruneisen_parameter": 0.75, "slope_cm-1_per_GPa": 5.5, "kinetic_energy_and_motion": "O 87%; stretches P–O"}, {"frequency_cm-1": 950, "symmetry": "Bu", "allowed_in": "infrared", "gruneisen_parameter": 0.75, "slope_cm-1_per_GPa": 5.5, "kinetic_energy_and_motion": "O 89%; stretches P–O"}, {"frequency_cm-1": 954, "symmetry": "Bg", "allowed_in": "Raman", "gruneisen_parameter": 0.75, "slope_cm-1_per_GPa": 5.5, "kinetic_energy_and_motion": "O 91%; stretches P–O"}, {"frequency_cm-1": 986, "symmetry": "Bg", "allowed_in": "Raman", "gruneisen_parameter": 0.94, "slope_cm-1_per_GPa": 7.2, "kinetic_energy_and_motion": "O 66%, P 34%; stretches P–O antisymmetrically"}, {"frequency_cm-1": 987, "symmetry": "Ag", "allowed_in": "Raman", "gruneisen_parameter": 0.93, "slope_cm-1_per_GPa": 7.0, "kinetic_energy_and_motion": "O 71%, P 29%; stretches P–O antisymmetrically"}, {"frequency_cm-1": 995, "symmetry": "Bu", "allowed_in": "infrared", "gruneisen_parameter": 0.86, "slope_cm-1_per_GPa": 6.6, "kinetic_energy_and_motion": "O 68%, P 32%; stretches P–O antisymmetrically"}, {"frequency_cm-1": 997, "symmetry": "Au", "allowed_in": "infrared", "gruneisen_parameter": 0.94, "slope_cm-1_per_GPa": 7.2, "kinetic_energy_and_motion": "O 65%, P 35%; stretches P–O antisymmetrically"}, {"frequency_cm-1": 1014, "symmetry": "Bu", "allowed_in": "infrared", "gruneisen_parameter": 0.59, "slope_cm-1_per_GPa": 4.6, "kinetic_energy_and_motion": "O 65%, P 35%; stretches P–O antisymmetrically"}, {"frequency_cm-1": 1018, "symmetry": "Au", "allowed_in": "infrared", "gruneisen_parameter": 0.6, "slope_cm-1_per_GPa": 4.7, "kinetic_energy_and_motion": "O 69%, P 30%; stretches P–O antisymmetrically"}, {"frequency_cm-1": 1033, "symmetry": "Ag", "allowed_in": "Raman", "gruneisen_parameter": 0.65, "slope_cm-1_per_GPa": 5.2, "kinetic_energy_and_motion": "O 70%, P 30%; stretches P–O antisymmetrically"}, {"frequency_cm-1": 1054, "symmetry": "Bg", "allowed_in": "Raman", "gruneisen_parameter": 0.63, "slope_cm-1_per_GPa": 5.1, "kinetic_energy_and_motion": "O 67%, P 33%; stretches P–O antisymmetrically"}, {"frequency_cm-1": 1066, "symmetry": "Au", "allowed_in": "infrared", "gruneisen_parameter": 0.47, "slope_cm-1_per_GPa": 3.9, "kinetic_energy_and_motion": "O 59%, P 40%; stretches P–O antisymmetrically"}, {"frequency_cm-1": 1069, "symmetry": "Bu", "allowed_in": "infrared", "gruneisen_parameter": 0.5, "slope_cm-1_per_GPa": 4.1, "kinetic_energy_and_motion": "O 59%, P 41%; stretches P–O antisymmetrically"}, {"frequency_cm-1": 1091, "symmetry": "Ag", "allowed_in": "Raman", "gruneisen_parameter": 0.59, "slope_cm-1_per_GPa": 5.0, "kinetic_energy_and_motion": "O 61%, P 38%; stretches P–O antisymmetrically"}, {"frequency_cm-1": 1133, "symmetry": "Bg", "allowed_in": "Raman", "gruneisen_parameter": 0.58, "slope_cm-1_per_GPa": 5.1, "kinetic_energy_and_motion": "O 60%, P 40%; stretches P–O antisymmetrically"}], "bulk_modulus_GPa": 130, "percent_change_of_axes_for_1_percent_of_volume": {"a": 0.27, "b": 0.25, "c": 0.43}}, "structure": {"cell": {"a": 12.71, "b": 6.179, "c": 10.051, "beta": 119.2}, "sites": [["Cu", "8f", 0.0618, 0.2422, 0.0026], ["Cu", "8f", 0.1524, 0.3832, 0.3489], ["P", "8f", 0.1717, 0.1082, 0.8013], ["O", "8f", 0.0769, 0.0738, 0.6349], ["O", "8f", 0.137, 0.3046, 0.8679], ["O", "8f", 0.1824, 0.0853, 0.402], ["O", "8f", 0.2041, 0.3466, 0.1889], ["F", "8f", 0.0256, 0.3794, 0.4042]], "relaxed_in": "r²SCAN", "starting_structure": "a measured one from the Crystallography Open Database"}, "ground_state": {"method": "r²SCAN", "program": "dft", "energy_above_hull_meV_per_atom": 0, "magnetic_order": "antiferromagnetic"}, "notes_on_the_results": {"notes": ["The lines at 41 and 71 cm⁻¹ move too unevenly on the two sides to have a single slope. Squeezing and stretching give Grüneisen parameters of 6.92 and 0.42 at 41 cm⁻¹; 2.71 and 0.18 at 71 cm⁻¹. Any other figure for such a line is the mean of the two sides', and counts as no value.", "A separate calculation of its harmonic spectrum, by frozen waves, found no imaginary mode at its own wavevectors.", "The remaining notes are on the crystal's structure and ground state.", "Without a U, the gap in r²SCAN of a compound with moments on an open d shell can be several times too narrow."]}, "run_times": {"this_property": ["r²SCAN relaxation in a fixed cell, 9 runs (64 atoms, 60 k-points, spin-polarised): from 2.7 min (2 steps) to 7.4 min (5 steps) on 16 vCPUs (AMD EPYC), summing to 48 min.", "r²SCAN finite-difference Γ-point phonons with their ground state, 3 runs (64 atoms, 45 k-points, spin-polarised): 1.8 to 3.8 h each on 16 vCPUs (AMD EPYC), summing to 7.5 h.", "Together these used 133 vCPU-hours."]}}